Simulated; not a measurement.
{"series": "Exchange of hydroxide, oxide or water for H₄SiO₄, to give Si(IV) with n × silicate, at a net charge of −2", "what_changes": "the number of ligands, n", "about": "These values are gathered from the members' own records, and the series may have further members that aren't given here. A pair of members is compared in the methods that have both. The methods disagree on it if two put it in opposite orders, each by more than any stated margin, and it's otherwise too close to tell if one is within that margin. Signs are counted likewise. A percentage is null where the mean size is within the margin. Agreement between methods doesn't show that they're right.", "quantities": [{"quantity": "log₁₀ K of exchange, with 12 outer waters", "methods_and_checks": ["Single points in def2-TZVPD and SMD water, with any CCSD(T) in a local approximation (DLPNO) and near its basis limit, on B3LYP-D4's structures and vibrations of the lowest forms that a learned potential proposed, at 25 °C. Any CCSD(T) has ωB97M-V's outer waters. All methods share their arrangements, which scatter by about 6 kJ/mol a solute, so small differences between members may be chance. We found too few measured constants of this sort to check it. As a rough guide, this is the check of our binding constants. Against 553 binding constants that were measured, or follow from measured constants, ωB97M-V's values with 12 outer waters were 2.5 powers of ten off on average (50% of their mean size), with a mean error of +1.8."], "members": [{"member": "n = 1", "note": "[SiO₂(OH)₂]²⁻ + H₄SiO₄ ⇌ [SiO(H₂SiO₄)(OH)₂]²⁻ + H₂O.", "ωB97M-V": 2.6, "PBE0-D3(BJ)": 2.1, "r²SCAN-D4": 0.5, "CCSD(T)": 2.9}, {"member": "n = 2", "note": "[SiO(H₂SiO₄)(OH)₂]²⁻ + H₄SiO₄ ⇌ [SiO(H₂SiO₄)(H₃SiO₄)(OH)]²⁻ + H₂O.", "ωB97M-V": 4.9, "PBE0-D3(BJ)": 5.2, "r²SCAN-D4": 4.4, "CCSD(T)": 4.9}], "agreement": {"margin": 0.5, "all methods": {"on_each_member's_sign": {"agree": 1, "disagree": 0, "too_close_to_tell": 1}, "on_each_pair's_order": {"agree": 1, "disagree": 0}}, "PBE0-D3(BJ) against ωB97M-V": {"on_each_member's_sign": {"agree": 2, "disagree": 0}, "on_each_pair's_order": {"agree": 1, "disagree": 0}, "mean_difference": -0.1, "mean_absolute_difference_as_percent_of_the_mean_size": 10.7, "mean_absolute_difference_in_changes_between_members_as_percent_of_their_mean_size": 34.8}, "r²SCAN-D4 against ωB97M-V": {"on_each_member's_sign": {"agree": 1, "disagree": 0, "too_close_to_tell": 1}, "on_each_pair's_order": {"agree": 1, "disagree": 0}, "mean_difference": -1.3, "mean_absolute_difference_as_percent_of_the_mean_size": 34.7, "mean_absolute_difference_in_changes_between_members_as_percent_of_their_mean_size": 69.6}, "CCSD(T) against ωB97M-V": {"on_each_member's_sign": {"agree": 2, "disagree": 0}, "on_each_pair's_order": {"agree": 1, "disagree": 0}, "mean_difference": 0.15, "mean_absolute_difference_as_percent_of_the_mean_size": 4.0, "mean_absolute_difference_in_changes_between_members_as_percent_of_their_mean_size": 13.0}}}, {"quantity": "log₁₀ K of exchange, with no outer waters", "methods_and_checks": ["Single points in def2-TZVPD and SMD water, with any CCSD(T) in a local approximation (DLPNO) and near its basis limit, on B3LYP-D4's structures and vibrations of the lowest forms that a learned potential proposed, at 25 °C. Each species' form was chosen by ωB97M-V, allowing for outer waters, and so needn't be its lowest without them, or in another method. We found too few measured constants of this sort to check it. As a rough guide, this is the check of our binding constants. Against 553 binding constants that were measured, or follow from measured constants, ωB97M-V's values with no outer waters were 9.3 powers of ten off on average (185% of their mean size), with a mean error of +9.3."], "members": [{"member": "n = 1", "note": "[SiO₂(OH)₂]²⁻ + H₄SiO₄ ⇌ [SiO(H₂SiO₄)(OH)₂]²⁻ + H₂O.", "ωB97M-V": 10.2, "PBE0-D3(BJ)": 10.6, "r²SCAN-D4": 10.7, "LC-ωPBE-D3(BJ)": 10.5, "CCSD(T)": 10.4}, {"member": "n = 2", "note": "[SiO(H₂SiO₄)(OH)₂]²⁻ + H₄SiO₄ ⇌ [SiO(H₂SiO₄)(H₃SiO₄)(OH)]²⁻ + H₂O.", "ωB97M-V": 6.9, "PBE0-D3(BJ)": 7.9, "r²SCAN-D4": 8.1, "LC-ωPBE-D3(BJ)": 7.6, "CCSD(T)": 6.9}], "agreement": {"margin": 0.5, "all methods": {"on_each_member's_sign": {"agree": 2, "disagree": 0}, "on_each_pair's_order": {"agree": 1, "disagree": 0}}, "PBE0-D3(BJ) against ωB97M-V": {"on_each_member's_sign": {"agree": 2, "disagree": 0}, "on_each_pair's_order": {"agree": 1, "disagree": 0}, "mean_difference": 0.7, "mean_absolute_difference_as_percent_of_the_mean_size": 8.2, "mean_absolute_difference_in_changes_between_members_as_percent_of_their_mean_size": 18.2}, "r²SCAN-D4 against ωB97M-V": {"on_each_member's_sign": {"agree": 2, "disagree": 0}, "on_each_pair's_order": {"agree": 1, "disagree": 0}, "mean_difference": 0.85, "mean_absolute_difference_as_percent_of_the_mean_size": 9.9, "mean_absolute_difference_in_changes_between_members_as_percent_of_their_mean_size": 21.2}, "LC-ωPBE-D3(BJ) against ωB97M-V": {"on_each_member's_sign": {"agree": 2, "disagree": 0}, "on_each_pair's_order": {"agree": 1, "disagree": 0}, "mean_difference": 0.5, "mean_absolute_difference_as_percent_of_the_mean_size": 5.8, "mean_absolute_difference_in_changes_between_members_as_percent_of_their_mean_size": 12.1}, "CCSD(T) against ωB97M-V": {"on_each_member's_sign": {"agree": 2, "disagree": 0}, "on_each_pair's_order": {"agree": 1, "disagree": 0}, "mean_difference": 0.1, "mean_absolute_difference_as_percent_of_the_mean_size": 1.2, "mean_absolute_difference_in_changes_between_members_as_percent_of_their_mean_size": 6.1}}}, {"quantity": "the product's shortest bond from the centre to that ligand, in Å", "methods_and_checks": ["B3LYP-D4 in C-PCM water, with no outer waters. Each species' form was chosen by ωB97M-V, allowing for outer waters, and so needn't be its lowest without them, or in another method."], "members": [{"member": "n = 1", "note": "In [SiO(H₂SiO₄)(OH)₂]²⁻.", "B3LYP-D4": 1.672}, {"member": "n = 2", "note": "In [SiO(H₂SiO₄)(H₃SiO₄)(OH)]²⁻.", "B3LYP-D4": 1.645}]}]}